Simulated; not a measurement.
{"formula": "Ba2AgIn4Sn3", "space_group": "P-4m2", "property": "orbital make-up of the electronic states", "method": {"name": "r²SCAN, with Löwdin's projections of the states", "program": "our DFT code", "known_error": "In our tests on 61 crystals, our DFT code and VASP agreed within 0.05 eV on a centre and 1 point on a share nine times in ten, but another choice of orbitals often changes a share by 10 to 60% of itself, and typically moves a centre by 0.1 eV, or by 0.3 for an early metal's d and 0.7 for a metal's p."}, "notes": ["Our DFT code projects the states on free atoms' orbitals, made orthogonal by Löwdin's method, and our own script averages over energy, so counts and shares are approximate.", "A shell's centre is the mean energy of the middle 80% of its filled states, over all its element's atoms, and its marks are the means around their 10% and 90% points. Its count includes its share of the bonds, so a formally empty shell has one too.", "Energies are from the Fermi level, and states are counted down to −12 eV, or −17 for Ba 5p, In 5s, In 5p, Sn 5s and Sn 5p. A shell may have gaps between its marks, so its centre is a mean and needn't be a level. Weight in a distant band can pull a mark far out, and the centre too.", "Densities of states are of both spins, and are converged to about 5%, except beside narrow peaks and in dips. Those at the Fermi level are averaged over about 0.1 eV, so beside a steep edge they take in its tail.", "The rest of the states lies in shells that aren't named, such as most elements' outer s, or in no orbital, as between the atoms. Most metals' empty p shells aren't projected on, so their neighbours' counts and shares take in part of that weight.", "The empty d shell of Ba is projected on for the shares, and not for the counts.", "The d shell of Ba is wide enough to take in part of the neighbours' states, so its weight at the Fermi level can be too high.", "These states are calculated without spin–orbit coupling, which would split Ba 5p, In 5p and Sn 5p.", "The remaining notes are on the crystal's structure and ground state.", "r²SCAN puts grey tin, the reference for Sn, about 0.1 eV per atom too far below white tin, the metal (against the real difference in Mehl et al., arXiv:2010.07168). So a metal's formation energy can be about 0.1 eV too high for each Sn atom, as our fit to measured intermetallics also finds, with a wide scatter. That changes its energy above the hull only where elemental Sn is a competing phase."], "values": {"filled_shells": {"Ba 5p": {"electrons_per_atom": 6.0, "centre_eV": -14.51, "lower_mark_eV": -14.6, "upper_mark_eV": -14.4}, "Ag 4d": {"electrons_per_atom": 9.8, "centre_eV": -4.81, "lower_mark_eV": -5.3, "upper_mark_eV": -4.2}, "In 5s": {"electrons_per_atom": 1.3, "centre_eV": -5.65, "lower_mark_eV": -9.1, "upper_mark_eV": -1.4}, "In 5p": {"electrons_per_atom": 2.2, "centre_eV": -3.21, "lower_mark_eV": -8.5, "upper_mark_eV": -0.6}, "Sn 5s": {"electrons_per_atom": 1.4, "centre_eV": -7.68, "lower_mark_eV": -9.5, "upper_mark_eV": -3.1}, "Sn 5p": {"electrons_per_atom": 3.0, "centre_eV": -3.07, "lower_mark_eV": -6.6, "upper_mark_eV": -0.9}}, "states_at_the_fermi_level_per_eV_per_atom": 0.37, "mean_states_per_eV_per_atom_in_ranges_from_the_fermi_level": {"−1.5 to 0 eV": 0.37, "−0.3 to 0 eV": 0.33, "0 to 0.3 eV": 0.32, "0 to 1.5 eV": 0.48}, "shares_at_the_fermi_level_percent": {"In 5p": 32, "Ba 5d": 21, "Sn 5p": 18, "In 5s": 14, "Sn 5s": 6, "Ag 4d": 1, "the rest": 7}, "states_at_the_fermi_level_per_eV_per_atom_of_its_element": {"Ba 5d": 0.4, "Ag 4d": 0.043, "In 5s": 0.13, "In 5p": 0.3, "Sn 5s": 0.075, "Sn 5p": 0.23}}, "structure": {"cell": {"a": 5.127, "c": 11.557}, "sites": [["Ba", "2g", 0, 0.5, 0.2389], ["Ag", "1a", 0, 0, 0], ["In", "1c", 0.5, 0.5, 0.5], ["In", "1d", 0, 0, 0.5], ["In", "2g", 0, 0.5, 0.8807], ["Sn", "1b", 0.5, 0.5, 0], ["Sn", "2g", 0, 0.5, 0.6324]], "relaxed_in": "r²SCAN", "starting_structure": "a calculated one from the Alexandria database"}, "ground_state": {"method": "r²SCAN", "program": "our DFT code", "energy_above_hull_meV_per_atom": 59, "magnetic_order": "none"}, "notes_on_the_results": {"notes": ["Within 1.5 eV of the Fermi level the density of states, per eV and atom and averaged over about 0.1 eV, is highest (0.64) at +0.70 eV. Within 1.5 eV of the Fermi level it is lowest (0.19) at −0.30 eV."]}, "run_times": {"this_property": ["Our DFT code, r²SCAN single point with density of states, 2 runs (10 atoms, 147 k-points, 1,014-point k-mesh for the density of states): 34 to 43 s each on 16 vCPUs (AMD EPYC).", "Of these, the runs added for the analysis of the shells (methods run: r²SCAN) used 11 vCPU-minutes.", "Of these, the runs added for the analysis of the Fermi level (methods run: r²SCAN) used 9.1 vCPU-minutes.", "A calculation may also rest on runs that weren't added for it."]}}